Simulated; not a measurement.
{"formula": "CaCu2O3", "space_group": "Pmmn", "property": "Bader charges", "method": {"name": "r²SCAN, with Bader's analysis of the density", "program": "our DFT code", "known_error": "In our tests on over 100 crystals, our DFT code's and VASP's mean charges of an element differed by 0.01 e in the median, and by about 0.3 e at most, in perchlorates, where our DFT code's match a calculation with all the electrons."}, "notes": ["A Bader charge is not an oxidation state: in a salt it's usually smaller, and in an alloy it also counts how the atoms share the space.", "Our own script averages the atoms' charges, and gives any maximum of the density on a bond between two like atoms of a non-metal or metalloid to those atoms.", "The remaining notes are on the crystal's structure and ground state.", "r²SCAN can choose the wrong magnetic order, or give one to a crystal that really has none."], "caution": "The crystal's structure or ground state is in some doubt; see the notes after the results.", "structure": {"origin_choice": 2, "cell": {"a": 4.046, "b": 10.243, "c": 3.524}, "sites": [["Ca", "2a", 0.25, 0.25, 0.1167], ["Cu", "4e", 0.25, 0.5846, 0.3767], ["O", "2b", 0.25, 0.75, 0.1516], ["O", "4e", 0.25, 0.0844, 0.5912]], "relaxed_in": "r²SCAN", "starting_structure": "a calculated one from the Materials Project"}, "values": {"mean_charges_e": {"Ca": 1.58, "Cu": 1.06, "O": -1.23}, "mean_basin_volumes_Å3": {"Ca": 11.5, "Cu": 11.5, "O": 12.8}}, "ground_state": {"method": "r²SCAN", "program": "our DFT code", "energy_above_hull_meV_per_atom": 36, "magnetic_order": "antiferromagnetic"}, "notes_on_the_results": {"notes": ["The remaining notes are on the crystal's structure and ground state.", "An estimate puts this formula's other structure higher. It rests on a stored DFT result in VASP's r²SCAN, shifted by a fit to the scale of our DFT code's r²SCAN. Only the shift depends on a structure that a learned potential relaxed.", "Without a U, the gap in r²SCAN of a compound with moments on an open d shell can be several times too narrow."]}, "run_times": {"this_property": ["Our DFT code, r²SCAN single point with Bader charges (24 atoms, 144 k-points, spin-polarised): 22 s on 16 vCPUs (AMD EPYC)."]}}